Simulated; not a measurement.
{"formula": "SrSiO3", "space_group": "P2_1/c", "property": "shifts of the vibrations at Γ with pressure", "method": {"name": "harmonic modes at Γ, from force constants by perturbation theory in r²SCAN, in cells with 2% less and more volume, with the shape and atoms relaxed", "program": "The DFT code, with our own scripts for the modes and their slopes", "known_error": "In our tests on 14 insulators without moments, half of 62 measured slopes, all under 10 cm⁻¹ per GPa, were met within 0.4, and nine in ten within 1.1."}, "notes": ["A Grüneisen parameter is −d ln ν/d ln V, and a slope is that times the frequency over the bulk modulus, both at zero pressure and 0 K.", "In our tests, two codes' Grüneisen parameters differed by up to 0.15 for lines above 170 cm⁻¹, and mostly by up to 0.4 for those from 90 to 150, and none under 90 was compared. For a line near 90 cm⁻¹ that pressure softens fast, they were −5.9 and −4.4.", "Polar modes are taken at their transverse frequencies.", "The cell's angles change too, so the axes' changes needn't add up to the volume's.", "The remaining notes are on the crystal's structure and ground state.", "The measured crystal that matches it was made under high pressure, and may be only metastable at normal pressure.", "A real form can lie above another if it is made at high pressure or temperature. DFT can also misrank two forms, as r²SCAN puts rutile above anatase, and hcp Co above bcc.", "The gap in r²SCAN is typically 20 to 30% too narrow, by our tests."], "caution": "The crystal's structure or ground state is in some doubt; see the notes after the results.", "values": {"highest_mode_slope_cm-1_per_GPa": 4.1, "highest_mode_gruneisen_parameter": 0.33, "least_gruneisen_parameter_of_modes_from_50_cm-1": 0.12, "modes": [{"frequency_cm-1": 56, "symmetry": "Bu", "allowed_in": "infrared", "gruneisen_parameter": 0.8, "slope_cm-1_per_GPa": 0.5, "kinetic_energy_and_motion": "Sr 59%, O 26%"}, {"frequency_cm-1": 64, "symmetry": "Bg", "allowed_in": "Raman", "gruneisen_parameter": 0.8, "slope_cm-1_per_GPa": 0.6, "kinetic_energy_and_motion": "Sr 64%, O 26%"}, {"frequency_cm-1": 73, "symmetry": "Ag", "allowed_in": "Raman", "gruneisen_parameter": 1.4, "slope_cm-1_per_GPa": 1.2, "kinetic_energy_and_motion": "Sr 56%, O 37%"}, {"frequency_cm-1": 73, "symmetry": "Au", "allowed_in": "infrared", "gruneisen_parameter": 1.7, "slope_cm-1_per_GPa": 1.5, "kinetic_energy_and_motion": "Sr 69%, O 24%"}, {"frequency_cm-1": 82, "symmetry": "Bg", "allowed_in": "Raman", "gruneisen_parameter": 1.9, "slope_cm-1_per_GPa": 1.8, "kinetic_energy_and_motion": "Sr 83%"}, {"frequency_cm-1": 87, "symmetry": "Ag", "allowed_in": "Raman", "gruneisen_parameter": 1.1, "slope_cm-1_per_GPa": 1.1, "kinetic_energy_and_motion": "Sr 87%"}, {"frequency_cm-1": 94, "symmetry": "Bu", "allowed_in": "infrared", "gruneisen_parameter": 2.4, "slope_cm-1_per_GPa": 2.6, "kinetic_energy_and_motion": "Sr 88%"}, {"frequency_cm-1": 97, "symmetry": "Au", "allowed_in": "infrared", "gruneisen_parameter": 2.3, "slope_cm-1_per_GPa": 2.6, "kinetic_energy_and_motion": "Sr 81%, O 17%"}, {"frequency_cm-1": 101, "symmetry": "Ag", "allowed_in": "Raman", "gruneisen_parameter": 1.1, "slope_cm-1_per_GPa": 1.4, "kinetic_energy_and_motion": "Sr 57%, O 35%"}, {"frequency_cm-1": 101, "symmetry": "Bg", "allowed_in": "Raman", "gruneisen_parameter": 1.2, "slope_cm-1_per_GPa": 1.4, "kinetic_energy_and_motion": "Sr 84%"}, {"frequency_cm-1": 102, "symmetry": "Ag", "allowed_in": "Raman", "gruneisen_parameter": 0.8, "slope_cm-1_per_GPa": 1.0, "kinetic_energy_and_motion": "Sr 68%, O 29%"}, {"frequency_cm-1": 110, "symmetry": "Au", "allowed_in": "infrared", "gruneisen_parameter": 1.4, "slope_cm-1_per_GPa": 1.8, "kinetic_energy_and_motion": "Sr 87%"}, {"frequency_cm-1": 114, "symmetry": "Bg", "allowed_in": "Raman", "gruneisen_parameter": 0.5, "slope_cm-1_per_GPa": 0.7, "kinetic_energy_and_motion": "Sr 57%, O 34%"}, {"frequency_cm-1": 116, "symmetry": "Au", "allowed_in": "infrared", "gruneisen_parameter": 1.4, "slope_cm-1_per_GPa": 1.9, "kinetic_energy_and_motion": "Sr 45%, O 40%"}, {"frequency_cm-1": 118, "symmetry": "Bu", "allowed_in": "infrared", "gruneisen_parameter": 2.6, "slope_cm-1_per_GPa": 3.5, "kinetic_energy_and_motion": "Sr 88%"}, {"frequency_cm-1": 123, "symmetry": "Ag", "allowed_in": "Raman", "gruneisen_parameter": 1.4, "slope_cm-1_per_GPa": 2.0, "kinetic_energy_and_motion": "Sr 81%, O 15%"}, {"frequency_cm-1": 131, "symmetry": "Au", "allowed_in": "infrared", "gruneisen_parameter": 1.5, "slope_cm-1_per_GPa": 2.4, "kinetic_energy_and_motion": "O 48%, Sr 36%, Si 16%"}, {"frequency_cm-1": 132, "symmetry": "Bg", "allowed_in": "Raman", "gruneisen_parameter": 1.5, "slope_cm-1_per_GPa": 2.3, "kinetic_energy_and_motion": "O 55%, Sr 42%"}, {"frequency_cm-1": 139, "symmetry": "Ag", "allowed_in": "Raman", "gruneisen_parameter": 1.4, "slope_cm-1_per_GPa": 2.2, "kinetic_energy_and_motion": "O 52%, Sr 40%"}, {"frequency_cm-1": 145, "symmetry": "Ag", "allowed_in": "Raman", "gruneisen_parameter": 1.7, "slope_cm-1_per_GPa": 2.8, "kinetic_energy_and_motion": "O 54%, Sr 36%"}, {"frequency_cm-1": 146, "symmetry": "Au", "allowed_in": "infrared", "gruneisen_parameter": 1.9, "slope_cm-1_per_GPa": 3.3, "kinetic_energy_and_motion": "Sr 61%, O 27%"}, {"frequency_cm-1": 148, "symmetry": "Bg", "allowed_in": "Raman", "gruneisen_parameter": 1.8, "slope_cm-1_per_GPa": 3.1, "kinetic_energy_and_motion": "Sr 63%, O 30%"}, {"frequency_cm-1": 149, "symmetry": "Bu", "allowed_in": "infrared", "gruneisen_parameter": 1.7, "slope_cm-1_per_GPa": 3.0, "kinetic_energy_and_motion": "O 43%, Sr 43%"}, {"frequency_cm-1": 162, "symmetry": "Bu", "allowed_in": "infrared", "gruneisen_parameter": 1.4, "slope_cm-1_per_GPa": 2.7, "kinetic_energy_and_motion": "O 43%, Sr 39%, Si 19%"}, {"frequency_cm-1": 165, "symmetry": "Ag", "allowed_in": "Raman", "gruneisen_parameter": 1.0, "slope_cm-1_per_GPa": 1.9, "kinetic_energy_and_motion": "Sr 75%, O 16%"}, {"frequency_cm-1": 166, "symmetry": "Bu", "allowed_in": "infrared", "gruneisen_parameter": 2.0, "slope_cm-1_per_GPa": 3.9, "kinetic_energy_and_motion": "O 65%, Sr 27%"}, {"frequency_cm-1": 167, "symmetry": "Au", "allowed_in": "infrared", "gruneisen_parameter": 1.7, "slope_cm-1_per_GPa": 3.4, "kinetic_energy_and_motion": "O 70%, Sr 19%; bends Si₄O₁₂ groups"}, {"frequency_cm-1": 172, "symmetry": "Bg", "allowed_in": "Raman", "gruneisen_parameter": 1.27, "slope_cm-1_per_GPa": 2.6, "kinetic_energy_and_motion": "Sr 55%, O 39%"}, {"frequency_cm-1": 183, "symmetry": "Bg", "allowed_in": "Raman", "gruneisen_parameter": 2.13, "slope_cm-1_per_GPa": 4.6, "kinetic_energy_and_motion": "O 42%, Sr 41%, Si 18%"}, {"frequency_cm-1": 184, "symmetry": "Au", "allowed_in": "infrared", "gruneisen_parameter": 2.06, "slope_cm-1_per_GPa": 4.4, "kinetic_energy_and_motion": "O 47%, Sr 29%, Si 23%; shifts Si₄O₁₂ groups"}, {"frequency_cm-1": 184, "symmetry": "Bu", "allowed_in": "infrared", "gruneisen_parameter": 1.92, "slope_cm-1_per_GPa": 4.2, "kinetic_energy_and_motion": "Sr 60%, O 30%"}, {"frequency_cm-1": 192, "symmetry": "Ag", "allowed_in": "Raman", "gruneisen_parameter": 1.74, "slope_cm-1_per_GPa": 3.9, "kinetic_energy_and_motion": "O 50%, Sr 34%, Si 16%"}, {"frequency_cm-1": 192, "symmetry": "Bg", "allowed_in": "Raman", "gruneisen_parameter": 1.52, "slope_cm-1_per_GPa": 3.4, "kinetic_energy_and_motion": "Sr 46%, O 43%"}, {"frequency_cm-1": 198, "symmetry": "Au", "allowed_in": "infrared", "gruneisen_parameter": 1.52, "slope_cm-1_per_GPa": 3.5, "kinetic_energy_and_motion": "Sr 70%, O 25%"}, {"frequency_cm-1": 200, "symmetry": "Bg", "allowed_in": "Raman", "gruneisen_parameter": 1.26, "slope_cm-1_per_GPa": 3.0, "kinetic_energy_and_motion": "O 65%, Si 18%, Sr 16%; turns Si₄O₁₂ groups"}, {"frequency_cm-1": 202, "symmetry": "Bu", "allowed_in": "infrared", "gruneisen_parameter": 1.07, "slope_cm-1_per_GPa": 2.5, "kinetic_energy_and_motion": "O 51%, Sr 40%"}, {"frequency_cm-1": 202, "symmetry": "Ag", "allowed_in": "Raman", "gruneisen_parameter": 1.39, "slope_cm-1_per_GPa": 3.3, "kinetic_energy_and_motion": "O 75%"}, {"frequency_cm-1": 206, "symmetry": "Ag", "allowed_in": "Raman", "gruneisen_parameter": 1.54, "slope_cm-1_per_GPa": 3.7, "kinetic_energy_and_motion": "O 76%; bends Si₄O₁₂ groups"}, {"frequency_cm-1": 213, "symmetry": "Au", "allowed_in": "infrared", "gruneisen_parameter": 1.09, "slope_cm-1_per_GPa": 2.7, "kinetic_energy_and_motion": "O 85%; bends Si₄O₁₂ groups"}, {"frequency_cm-1": 215, "symmetry": "Bg", "allowed_in": "Raman", "gruneisen_parameter": 1.32, "slope_cm-1_per_GPa": 3.3, "kinetic_energy_and_motion": "O 81%; bends Si₄O₁₂ groups"}, {"frequency_cm-1": 218, "symmetry": "Bu", "allowed_in": "infrared", "gruneisen_parameter": 1.07, "slope_cm-1_per_GPa": 2.7, "kinetic_energy_and_motion": "O 78%, Sr 17%; bends Si₄O₁₂ groups"}, {"frequency_cm-1": 227, "symmetry": "Ag", "allowed_in": "Raman", "gruneisen_parameter": 1.12, "slope_cm-1_per_GPa": 3.0, "kinetic_energy_and_motion": "O 72%, Si 21%; bends Si₄O₁₂ groups"}, {"frequency_cm-1": 235, "symmetry": "Bg", "allowed_in": "Raman", "gruneisen_parameter": 1.56, "slope_cm-1_per_GPa": 4.3, "kinetic_energy_and_motion": "O 57%, Si 32%; bends Si₄O₁₂ groups"}, {"frequency_cm-1": 239, "symmetry": "Au", "allowed_in": "infrared", "gruneisen_parameter": 1.16, "slope_cm-1_per_GPa": 3.3, "kinetic_energy_and_motion": "O 65%, Sr 22%; bends Si₄O₁₂ groups"}, {"frequency_cm-1": 240, "symmetry": "Bu", "allowed_in": "infrared", "gruneisen_parameter": 1.81, "slope_cm-1_per_GPa": 5.1, "kinetic_energy_and_motion": "O 68%, Sr 19%; bends Si₄O₁₂ groups"}, {"frequency_cm-1": 260, "symmetry": "Ag", "allowed_in": "Raman", "gruneisen_parameter": 1.47, "slope_cm-1_per_GPa": 4.5, "kinetic_energy_and_motion": "O 60%, Sr 22%, Si 18%; bends Si₄O₁₂ groups"}, {"frequency_cm-1": 264, "symmetry": "Bg", "allowed_in": "Raman", "gruneisen_parameter": 1.51, "slope_cm-1_per_GPa": 4.7, "kinetic_energy_and_motion": "O 76%"}, {"frequency_cm-1": 277, "symmetry": "Au", "allowed_in": "infrared", "gruneisen_parameter": 0.28, "slope_cm-1_per_GPa": 0.9, "kinetic_energy_and_motion": "O 95%; bends Si₄O₁₂ groups"}, {"frequency_cm-1": 280, "symmetry": "Bu", "allowed_in": "infrared", "gruneisen_parameter": 0.8, "slope_cm-1_per_GPa": 2.6, "kinetic_energy_and_motion": "O 91%; bends Si₄O₁₂ groups"}, {"frequency_cm-1": 292, "symmetry": "Au", "allowed_in": "infrared", "gruneisen_parameter": 0.57, "slope_cm-1_per_GPa": 1.9, "kinetic_energy_and_motion": "O 87%; bends Si₄O₁₂ groups"}, {"frequency_cm-1": 295, "symmetry": "Ag", "allowed_in": "Raman", "gruneisen_parameter": 0.33, "slope_cm-1_per_GPa": 1.1, "kinetic_energy_and_motion": "O 87%; bends Si₄O₁₂ groups"}, {"frequency_cm-1": 298, "symmetry": "Bu", "allowed_in": "infrared", "gruneisen_parameter": 0.5, "slope_cm-1_per_GPa": 1.8, "kinetic_energy_and_motion": "O 97%; bends Si₄O₁₂ groups"}, {"frequency_cm-1": 310, "symmetry": "Au", "allowed_in": "infrared", "gruneisen_parameter": 0.51, "slope_cm-1_per_GPa": 1.8, "kinetic_energy_and_motion": "O 89%; bends Si₄O₁₂ groups"}, {"frequency_cm-1": 312, "symmetry": "Bu", "allowed_in": "infrared", "gruneisen_parameter": 0.41, "slope_cm-1_per_GPa": 1.5, "kinetic_energy_and_motion": "O 92%; bends Si₄O₁₂ groups"}, {"frequency_cm-1": 312, "symmetry": "Ag", "allowed_in": "Raman", "gruneisen_parameter": 0.65, "slope_cm-1_per_GPa": 2.4, "kinetic_energy_and_motion": "O 80%; bends Si₄O₁₂ groups"}, {"frequency_cm-1": 315, "symmetry": "Bg", "allowed_in": "Raman", "gruneisen_parameter": 0.31, "slope_cm-1_per_GPa": 1.2, "kinetic_energy_and_motion": "O 87%; bends Si₄O₁₂ groups"}, {"frequency_cm-1": 332, "symmetry": "Bg", "allowed_in": "Raman", "gruneisen_parameter": 0.55, "slope_cm-1_per_GPa": 2.1, "kinetic_energy_and_motion": "O 87%; bends Si₄O₁₂ groups"}, {"frequency_cm-1": 348, "symmetry": "Au", "allowed_in": "infrared", "gruneisen_parameter": 1.02, "slope_cm-1_per_GPa": 4.1, "kinetic_energy_and_motion": "O 84%; bends Si₄O₁₂ groups"}, {"frequency_cm-1": 351, "symmetry": "Ag", "allowed_in": "Raman", "gruneisen_parameter": 0.45, "slope_cm-1_per_GPa": 1.9, "kinetic_energy_and_motion": "O 82%, Si 18%; bends Si₄O₁₂ groups"}, {"frequency_cm-1": 355, "symmetry": "Au", "allowed_in": "infrared", "gruneisen_parameter": 0.68, "slope_cm-1_per_GPa": 2.8, "kinetic_energy_and_motion": "O 90%; bends Si₄O₁₂ groups"}, {"frequency_cm-1": 357, "symmetry": "Bu", "allowed_in": "infrared", "gruneisen_parameter": 0.82, "slope_cm-1_per_GPa": 3.4, "kinetic_energy_and_motion": "O 81%, Si 18%; bends Si₄O₁₂ groups"}, {"frequency_cm-1": 358, "symmetry": "Ag", "allowed_in": "Raman", "gruneisen_parameter": 0.97, "slope_cm-1_per_GPa": 4.1, "kinetic_energy_and_motion": "O 80%, Si 18%; bends Si₄O₁₂ groups"}, {"frequency_cm-1": 359, "symmetry": "Bg", "allowed_in": "Raman", "gruneisen_parameter": 0.48, "slope_cm-1_per_GPa": 2.0, "kinetic_energy_and_motion": "O 78%, Si 20%; bends Si₄O₁₂ groups"}, {"frequency_cm-1": 376, "symmetry": "Bu", "allowed_in": "infrared", "gruneisen_parameter": 0.74, "slope_cm-1_per_GPa": 3.3, "kinetic_energy_and_motion": "O 85%; bends Si₄O₁₂ groups"}, {"frequency_cm-1": 377, "symmetry": "Bg", "allowed_in": "Raman", "gruneisen_parameter": 0.82, "slope_cm-1_per_GPa": 3.6, "kinetic_energy_and_motion": "O 74%, Si 25%; bends Si₄O₁₂ groups"}, {"frequency_cm-1": 394, "symmetry": "Bg", "allowed_in": "Raman", "gruneisen_parameter": 0.35, "slope_cm-1_per_GPa": 1.6, "kinetic_energy_and_motion": "O 92%; bends Si₄O₁₂ groups"}, {"frequency_cm-1": 394, "symmetry": "Ag", "allowed_in": "Raman", "gruneisen_parameter": 0.34, "slope_cm-1_per_GPa": 1.6, "kinetic_energy_and_motion": "O 88%; bends Si₄O₁₂ groups"}, {"frequency_cm-1": 412, "symmetry": "Au", "allowed_in": "infrared", "gruneisen_parameter": 0.34, "slope_cm-1_per_GPa": 1.6, "kinetic_energy_and_motion": "O 67%, Si 33%; bends Si₄O₁₂ groups"}, {"frequency_cm-1": 413, "symmetry": "Bu", "allowed_in": "infrared", "gruneisen_parameter": 0.35, "slope_cm-1_per_GPa": 1.7, "kinetic_energy_and_motion": "O 69%, Si 30%; bends Si₄O₁₂ groups"}, {"frequency_cm-1": 433, "symmetry": "Bg", "allowed_in": "Raman", "gruneisen_parameter": 0.12, "slope_cm-1_per_GPa": 0.6, "kinetic_energy_and_motion": "O 61%, Si 39%; bends Si₄O₁₂ groups"}, {"frequency_cm-1": 441, "symmetry": "Ag", "allowed_in": "Raman", "gruneisen_parameter": 0.21, "slope_cm-1_per_GPa": 1.1, "kinetic_energy_and_motion": "O 64%, Si 35%; bends Si₄O₁₂ groups"}, {"frequency_cm-1": 449, "symmetry": "Au", "allowed_in": "infrared", "gruneisen_parameter": 0.18, "slope_cm-1_per_GPa": 0.9, "kinetic_energy_and_motion": "O 70%, Si 29%; bends Si₄O₁₂ groups"}, {"frequency_cm-1": 451, "symmetry": "Bu", "allowed_in": "infrared", "gruneisen_parameter": 0.23, "slope_cm-1_per_GPa": 1.2, "kinetic_energy_and_motion": "O 73%, Si 26%; bends Si₄O₁₂ groups"}, {"frequency_cm-1": 453, "symmetry": "Ag", "allowed_in": "Raman", "gruneisen_parameter": 0.43, "slope_cm-1_per_GPa": 2.3, "kinetic_energy_and_motion": "O 71%, Si 28%; bends Si₄O₁₂ groups"}, {"frequency_cm-1": 462, "symmetry": "Bg", "allowed_in": "Raman", "gruneisen_parameter": 0.5, "slope_cm-1_per_GPa": 2.7, "kinetic_energy_and_motion": "O 73%, Si 26%; bends Si₄O₁₂ groups"}, {"frequency_cm-1": 477, "symmetry": "Au", "allowed_in": "infrared", "gruneisen_parameter": 0.46, "slope_cm-1_per_GPa": 2.6, "kinetic_energy_and_motion": "O 82%, Si 17%; bends Si₄O₁₂ groups"}, {"frequency_cm-1": 481, "symmetry": "Bu", "allowed_in": "infrared", "gruneisen_parameter": 0.33, "slope_cm-1_per_GPa": 1.9, "kinetic_energy_and_motion": "O 69%, Si 30%; bends Si₄O₁₂ groups"}, {"frequency_cm-1": 500, "symmetry": "Bu", "allowed_in": "infrared", "gruneisen_parameter": 0.33, "slope_cm-1_per_GPa": 1.9, "kinetic_energy_and_motion": "O 77%, Si 22%; bends Si₄O₁₂ groups"}, {"frequency_cm-1": 506, "symmetry": "Ag", "allowed_in": "Raman", "gruneisen_parameter": 0.38, "slope_cm-1_per_GPa": 2.3, "kinetic_energy_and_motion": "O 73%, Si 26%; bends Si₄O₁₂ groups"}, {"frequency_cm-1": 506, "symmetry": "Au", "allowed_in": "infrared", "gruneisen_parameter": 0.27, "slope_cm-1_per_GPa": 1.6, "kinetic_energy_and_motion": "O 74%, Si 25%; bends Si₄O₁₂ groups"}, {"frequency_cm-1": 509, "symmetry": "Bg", "allowed_in": "Raman", "gruneisen_parameter": 0.39, "slope_cm-1_per_GPa": 2.4, "kinetic_energy_and_motion": "O 75%, Si 24%; bends Si₄O₁₂ groups"}, {"frequency_cm-1": 515, "symmetry": "Bu", "allowed_in": "infrared", "gruneisen_parameter": 0.34, "slope_cm-1_per_GPa": 2.0, "kinetic_energy_and_motion": "O 73%, Si 26%; bends Si₄O₁₂ groups"}, {"frequency_cm-1": 521, "symmetry": "Au", "allowed_in": "infrared", "gruneisen_parameter": 0.35, "slope_cm-1_per_GPa": 2.1, "kinetic_energy_and_motion": "O 67%, Si 31%; bends Si₄O₁₂ groups"}, {"frequency_cm-1": 558, "symmetry": "Bg", "allowed_in": "Raman", "gruneisen_parameter": 0.4, "slope_cm-1_per_GPa": 2.6, "kinetic_energy_and_motion": "O 85%; bends Si₄O₁₂ groups"}, {"frequency_cm-1": 559, "symmetry": "Ag", "allowed_in": "Raman", "gruneisen_parameter": 0.36, "slope_cm-1_per_GPa": 2.3, "kinetic_energy_and_motion": "O 82%, Si 17%; bends Si₄O₁₂ groups"}, {"frequency_cm-1": 609, "symmetry": "Ag", "allowed_in": "Raman", "gruneisen_parameter": 0.68, "slope_cm-1_per_GPa": 4.9, "kinetic_energy_and_motion": "O 63%, Si 37%; stretches Si–O symmetrically"}, {"frequency_cm-1": 616, "symmetry": "Bg", "allowed_in": "Raman", "gruneisen_parameter": 0.69, "slope_cm-1_per_GPa": 5.0, "kinetic_energy_and_motion": "O 65%, Si 34%; stretches Si–O symmetrically"}, {"frequency_cm-1": 640, "symmetry": "Bu", "allowed_in": "infrared", "gruneisen_parameter": 0.48, "slope_cm-1_per_GPa": 3.6, "kinetic_energy_and_motion": "Si 52%, O 48%; stretches Si–O"}, {"frequency_cm-1": 646, "symmetry": "Au", "allowed_in": "infrared", "gruneisen_parameter": 0.47, "slope_cm-1_per_GPa": 3.6, "kinetic_energy_and_motion": "Si 56%, O 44%; stretches Si–O"}, {"frequency_cm-1": 684, "symmetry": "Bu", "allowed_in": "infrared", "gruneisen_parameter": 0.67, "slope_cm-1_per_GPa": 5.3, "kinetic_energy_and_motion": "O 53%, Si 47%; stretches Si–O"}, {"frequency_cm-1": 690, "symmetry": "Au", "allowed_in": "infrared", "gruneisen_parameter": 0.67, "slope_cm-1_per_GPa": 5.5, "kinetic_energy_and_motion": "O 57%, Si 42%; stretches Si–O"}, {"frequency_cm-1": 735, "symmetry": "Ag", "allowed_in": "Raman", "gruneisen_parameter": 0.49, "slope_cm-1_per_GPa": 4.2, "kinetic_energy_and_motion": "Si 71%, O 29%; stretches Si–O"}, {"frequency_cm-1": 751, "symmetry": "Bg", "allowed_in": "Raman", "gruneisen_parameter": 0.49, "slope_cm-1_per_GPa": 4.3, "kinetic_energy_and_motion": "Si 70%, O 30%; stretches Si–O"}, {"frequency_cm-1": 874, "symmetry": "Bg", "allowed_in": "Raman", "gruneisen_parameter": 0.46, "slope_cm-1_per_GPa": 4.7, "kinetic_energy_and_motion": "O 79%, Si 21%; stretches Si–O antisymmetrically"}, {"frequency_cm-1": 877, "symmetry": "Ag", "allowed_in": "Raman", "gruneisen_parameter": 0.47, "slope_cm-1_per_GPa": 4.8, "kinetic_energy_and_motion": "O 79%, Si 21%; stretches Si–O antisymmetrically"}, {"frequency_cm-1": 897, "symmetry": "Bu", "allowed_in": "infrared", "gruneisen_parameter": 0.45, "slope_cm-1_per_GPa": 4.7, "kinetic_energy_and_motion": "O 74%, Si 26%; stretches Si–O"}, {"frequency_cm-1": 907, "symmetry": "Au", "allowed_in": "infrared", "gruneisen_parameter": 0.47, "slope_cm-1_per_GPa": 5.0, "kinetic_energy_and_motion": "O 72%, Si 28%; stretches Si–O"}, {"frequency_cm-1": 908, "symmetry": "Ag", "allowed_in": "Raman", "gruneisen_parameter": 0.55, "slope_cm-1_per_GPa": 5.9, "kinetic_energy_and_motion": "O 87%; stretches Si–O"}, {"frequency_cm-1": 913, "symmetry": "Bg", "allowed_in": "Raman", "gruneisen_parameter": 0.57, "slope_cm-1_per_GPa": 6.1, "kinetic_energy_and_motion": "O 88%; stretches Si–O"}, {"frequency_cm-1": 938, "symmetry": "Au", "allowed_in": "infrared", "gruneisen_parameter": 0.57, "slope_cm-1_per_GPa": 6.3, "kinetic_energy_and_motion": "O 74%, Si 26%; stretches Si–O"}, {"frequency_cm-1": 941, "symmetry": "Bu", "allowed_in": "infrared", "gruneisen_parameter": 0.64, "slope_cm-1_per_GPa": 7.1, "kinetic_energy_and_motion": "O 69%, Si 31%; stretches Si–O"}, {"frequency_cm-1": 960, "symmetry": "Au", "allowed_in": "infrared", "gruneisen_parameter": 0.45, "slope_cm-1_per_GPa": 5.0, "kinetic_energy_and_motion": "O 76%, Si 24%; stretches Si–O"}, {"frequency_cm-1": 967, "symmetry": "Bu", "allowed_in": "infrared", "gruneisen_parameter": 0.49, "slope_cm-1_per_GPa": 5.6, "kinetic_energy_and_motion": "O 74%, Si 26%; stretches Si–O"}, {"frequency_cm-1": 981, "symmetry": "Ag", "allowed_in": "Raman", "gruneisen_parameter": 0.45, "slope_cm-1_per_GPa": 5.1, "kinetic_energy_and_motion": "O 74%, Si 26%; stretches Si–O"}, {"frequency_cm-1": 981, "symmetry": "Bg", "allowed_in": "Raman", "gruneisen_parameter": 0.46, "slope_cm-1_per_GPa": 5.3, "kinetic_energy_and_motion": "O 79%, Si 21%; stretches Si–O"}, {"frequency_cm-1": 986, "symmetry": "Bu", "allowed_in": "infrared", "gruneisen_parameter": 0.43, "slope_cm-1_per_GPa": 5.0, "kinetic_energy_and_motion": "O 81%, Si 19%; stretches Si–O"}, {"frequency_cm-1": 989, "symmetry": "Au", "allowed_in": "infrared", "gruneisen_parameter": 0.44, "slope_cm-1_per_GPa": 5.1, "kinetic_energy_and_motion": "O 68%, Si 32%; stretches Si–O antisymmetrically"}, {"frequency_cm-1": 992, "symmetry": "Ag", "allowed_in": "Raman", "gruneisen_parameter": 0.5, "slope_cm-1_per_GPa": 5.8, "kinetic_energy_and_motion": "O 68%, Si 32%; stretches Si–O"}, {"frequency_cm-1": 996, "symmetry": "Bg", "allowed_in": "Raman", "gruneisen_parameter": 0.54, "slope_cm-1_per_GPa": 6.3, "kinetic_energy_and_motion": "O 66%, Si 34%; stretches Si–O"}, {"frequency_cm-1": 1011, "symmetry": "Ag", "allowed_in": "Raman", "gruneisen_parameter": 0.5, "slope_cm-1_per_GPa": 6.0, "kinetic_energy_and_motion": "O 57%, Si 43%; stretches Si–O antisymmetrically"}, {"frequency_cm-1": 1014, "symmetry": "Bg", "allowed_in": "Raman", "gruneisen_parameter": 0.49, "slope_cm-1_per_GPa": 5.8, "kinetic_energy_and_motion": "O 53%, Si 47%; stretches Si–O antisymmetrically"}, {"frequency_cm-1": 1014, "symmetry": "Au", "allowed_in": "infrared", "gruneisen_parameter": 0.45, "slope_cm-1_per_GPa": 5.4, "kinetic_energy_and_motion": "O 57%, Si 43%; stretches Si–O antisymmetrically"}, {"frequency_cm-1": 1017, "symmetry": "Bu", "allowed_in": "infrared", "gruneisen_parameter": 0.48, "slope_cm-1_per_GPa": 5.8, "kinetic_energy_and_motion": "O 53%, Si 47%; stretches Si–O antisymmetrically"}, {"frequency_cm-1": 1027, "symmetry": "Bu", "allowed_in": "infrared", "gruneisen_parameter": 0.33, "slope_cm-1_per_GPa": 3.9, "kinetic_energy_and_motion": "O 57%, Si 43%; stretches Si–O antisymmetrically"}, {"frequency_cm-1": 1039, "symmetry": "Ag", "allowed_in": "Raman", "gruneisen_parameter": 0.4, "slope_cm-1_per_GPa": 4.9, "kinetic_energy_and_motion": "O 54%, Si 46%; stretches Si–O antisymmetrically"}, {"frequency_cm-1": 1068, "symmetry": "Au", "allowed_in": "infrared", "gruneisen_parameter": 0.43, "slope_cm-1_per_GPa": 5.3, "kinetic_energy_and_motion": "O 58%, Si 41%; stretches Si–O antisymmetrically"}, {"frequency_cm-1": 1069, "symmetry": "Bg", "allowed_in": "Raman", "gruneisen_parameter": 0.33, "slope_cm-1_per_GPa": 4.1, "kinetic_energy_and_motion": "O 56%, Si 44%; stretches Si–O antisymmetrically"}], "bulk_modulus_GPa": 85, "percent_change_of_axes_for_1_percent_of_volume": {"a": 0.28, "b": 0.39, "c": 0.25}}, "measured": ["Measured on SrSiO3 (Pm-3m): bulk modulus 211 GPa (diamond-anvil cell P-V data)."], "structure": {"cell": {"a": 7.476, "b": 6.079, "c": 13.487, "beta": 117}, "sites": [["Sr", "4e", 0.2151, 0.0994, 0.1256], ["Sr", "4e", 0.2565, 0.5907, 0.3404], ["Si", "4e", 0.1586, 0.0881, 0.4081], ["Si", "4e", 0.4505, 0.6498, 0.1183], ["O", "4e", 0.0122, 0.6163, 0.8529], ["O", "4e", 0.0564, 0.176, 0.8997], ["O", "4e", 0.3072, 0.0898, 0.3441], ["O", "4e", 0.318, 0.0596, 0.5422], ["O", "4e", 0.3979, 0.629, 0.5471], ["O", "4e", 0.4333, 0.6737, 0.2312]], "relaxed_in": "r²SCAN", "starting_structure": "a measured one from the Crystallography Open Database"}, "ground_state": {"method": "r²SCAN", "program": "dft", "energy_above_hull_meV_per_atom": 26, "magnetic_order": "none"}, "notes_on_the_results": {"notes": ["A separate calculation of its harmonic spectrum, by frozen waves, found no imaginary mode at its own wavevectors.", "The remaining notes are on the crystal's structure and ground state.", "The crystal lies 26 meV per atom above another structure of this formula, a measured one (COD 2006166) in space group C2/c."]}, "run_times": {"this_property": ["r²SCAN relaxation in a fixed cell, 7 runs (40 atoms, 72 k-points): from 28 s (4 steps) to 69 s (7 steps) on 16 vCPUs (AMD EPYC), summing to 5.9 min.", "r²SCAN DFPT Γ-point phonons with their ground state, 3 runs (40 atoms, 18 k-points): 88 s to 1.8 min each on 16 vCPUs (AMD EPYC), summing to 4.7 min.", "Together these used 2.8 vCPU-hours."]}}